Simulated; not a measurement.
{"material": "amorphous SiO₂/largely crystalline HfO₂ with an oxide layer of 75% Li and 25% Al", "family": "dipole layers between amorphous silica and largely crystalline hafnia", "design": {"dopant": "Al", "codopant": "Li", "share": 75}, "added_cations_1e14_per_cm2": {"Al": 1.81, "Li": 5.44}, "method": "Learned potentials made this structure. NEP89 quenched the two films, and PET-MAD relaxed them, and then, with every mass set to 25 u, melted the middle of the stack at 5000 K, held it at 3200 K for 4.5 ps, cooled it to 1400 K in 9 ps and then to 100 K, and relaxed it. r²SCAN at 500 eV (PAW, Γ point, dipole correction) then relaxed it for up to 12 steps, towards 0.12 eV/Å. Atoms tagged 0 stayed where the potentials put them, and those tagged 2 moved as one body. The undoped stacks' and crystalline oxides' values were calculated beforehand in the DFT code, with the same PAW files. A threshold shift is the vacuum step of a blank, which is the same stack with a layer of HfO₂, less this stack's.", "check_against_measurements": "This method missed its check: for six elements, differences between mean shifts were 0.32 V off, where 0.25 was allowed and predicting no change gives 0.44. That supports a large change's direction, and not its size. The other quantities are unchecked. Measured with Al alone, in other stacks: +40 mV for each 10¹⁴/cm² (Suarez-Segovia et al., IEEE Electron Device Letters), and +0.12 V for 0.56 nm of its oxide (Zheng et al., IEEE Transactions on Electron Devices, 2022). No measured shift was compared for Li.", "limits": "There is no silicon channel, gate metal or fixed charge, and the layer was put at the interface by hand. The potentials have no explicit long-range electrostatics. PET-MAD's energies favour large dipoles more than r²SCAN's do, so it probably exaggerates differences between layers. The slab's free faces can set its gap. The melt's height is fixed by an assumed volume for each oxide, which the added thickness mostly repeats.", "note": "This is one small glass. Its step scatters from glass to glass by 0.6 to 1.2 V, depending on the layer, so only the mean of many is a prediction. A state's shares are as the DFT code divides it among the atoms, and another division would give other shares.", "zero_of_the_shifts": "The blank only adds HfO₂ to HfO₂, which should shift nothing, yet its vacuum step lies 0.26 ± 0.05 V from that of the stack with no layer, for an unknown cause. So the zero of these shifts is unsure by about that much, and those from the blank were mostly more negative than the measured ones.", "threshold_shift_of_all_cells_V": {"mean": -0.633, "standard_error": 0.081, "cells": 126, "mean_from_the_stack_with_no_layer": -0.372}, "r2SCAN": {"vacuum_step_hafnia_less_silica_eV": 0.487, "slab_gap_eV": 3.689, "highest_filled_state_shares": {"O": 0.95, "Si": 0.0, "Hf": 0.04, "Li": 0.0, "Al": 0.0}, "lowest_empty_state_shares": {"O": 0.66, "Si": 0.3, "Hf": 0.0, "Li": 0.03, "Al": 0.0}, "threshold_shift_V": -2.072, "largest_force_left_eV_per_angstrom": 0.043, "dopants": {"Al": {"effective_coordination_number": 4.46, "oxygen_bond_angstrom": 1.794, "share_of_its_oxygens_on_Si": 0.67, "share_of_its_oxygens_on_Hf": 0.44}, "Li": {"effective_coordination_number": 3.29, "oxygen_bond_angstrom": 1.983, "share_of_its_oxygens_on_Si": 0.65, "share_of_its_oxygens_on_Hf": 0.6}}, "Si_O_Si_bridges": 42, "oxygens_on_one_Si": 13, "O_O_bonds": 0}, "structure_from_the_learned_potentials": {"cell_angstrom": [10.5, 10.5, 28.0], "elements": "O O Si O O O O Si O O O Si O O O Si O Si Si O O O O O O O Si O Si Si O O O Si O O Si O Si O Si O O O O Si O O Si O Si O O O O Si O O Si O O Si Si O O Si Si O Si Si O O O Hf O Hf O Hf Hf Hf Hf Hf O O O O O Hf O O O O O O O Hf O Hf O Hf O Hf O O Hf O Hf O Hf O O O Hf O O O O Hf O O O O O Hf O Hf Hf O O O Hf O Hf O O O O Hf O Hf O O O O Li Li Al O O Li O Li O O Li Al Li O", "tags": "01110110011110011111010011011001010100000110011000001100011110110000110111122212122222121112121122212221112212111122212212121121121111112222212111111111111111", "positions_angstrom": [[8.967, 6.445, 8.469], [3.36, 8.451, 14.914], [1.095, 1.525, 14.17], [5.228, 5.982, 10.353], [9.405, 0.626, 8.355], [9.542, 6.053, 12.616], [9.333, 4.593, 10.528], [9.169, 3.607, 6.6], [5.308, 5.463, 5.641], [7.702, 0.979, 13.374], [9.032, 8.547, 13.039], [9.434, 7.526, 11.899], [0.522, 7.841, 11.28], [7.286, 8.563, 8.232], [1.901, 3.538, 7.882], [2.126, 9.238, 14.279], [8.845, 1.022, 10.771], [1.987, 4.312, 9.236], [9.706, 0.014, 9.822], [0.6, 10.46, 10.654], [4.008, 9.13, 7.721], [3.532, 4.721, 9.298], [6.119, 5.39, 8.074], [0.86, 5.498, 9.142], [2.748, 9.366, 9.971], [5.48, 10.375, 14.108], [3.455, 10.267, 8.717], [9.265, 3.229, 12.6], [1.548, 9.218, 11.112], [6.698, 5.622, 6.522], [3.082, 10.198, 5.56], [7.102, 8.71, 15.445], [2.336, 0.606, 7.893], [6.118, 9.996, 15.562], [7.866, 4.524, 6.175], [2.206, 0.383, 14.546], [9.377, 0.523, 6.728], [7.292, 7.122, 6.166], [1.704, 3.716, 6.279], [3.676, 7.601, 5.426], [1.979, 0.696, 6.298], [2.188, 9.17, 12.598], [5.516, 3.222, 10.576], [3.804, 6.419, 7.606], [4.608, 0.813, 9.24], [2.386, 3.266, 11.82], [5.772, 0.72, 11.521], [8.884, 2.026, 6.276], [8.414, 7.812, 9.143], [9.402, 3.874, 8.185], [4.685, 5.792, 8.797], [0.396, 0.261, 6.15], [1.574, 3.268, 10.376], [2.0, 2.528, 13.226], [2.661, 4.949, 5.716], [9.754, 5.168, 9.09], [0.123, 4.007, 5.918], [1.072, 4.616, 12.309], [6.128, 0.968, 13.09], [3.533, 4.468, 11.946], [8.266, 7.401, 10.727], [7.172, 8.71, 6.598], [9.959, 4.561, 12.087], [3.382, 1.947, 11.341], [8.358, 9.813, 6.23], [4.127, 9.036, 6.105], [3.829, 6.07, 6.023], [2.122, 2.226, 5.722], [5.083, 4.649, 11.382], [4.8, 1.701, 10.647], [5.762, 9.239, 5.933], [9.527, 8.964, 9.369], [9.066, 1.932, 16.875], [3.793, 3.512, 17.108], [0.257, 6.962, 18.69], [3.857, 9.496, 21.039], [0.356, 5.614, 22.519], [2.104, 1.659, 22.143], [1.919, 5.747, 18.444], [7.352, 4.252, 21.049], [5.712, 5.886, 18.394], [2.105, 6.911, 22.147], [9.095, 5.662, 20.568], [7.357, 8.059, 22.574], [9.093, 0.411, 20.556], [0.355, 8.057, 22.57], [3.9, 10.16, 18.996], [0.355, 4.248, 21.045], [0.72, 8.641, 14.879], [9.548, 7.113, 16.393], [7.324, 4.452, 18.906], [5.608, 8.381, 20.759], [1.884, 4.508, 16.845], [2.104, 5.661, 20.564], [0.259, 1.605, 18.651], [0.265, 3.07, 17.274], [7.352, 2.806, 22.572], [7.354, 9.497, 21.04], [9.101, 3.135, 20.756], [9.056, 5.866, 18.351], [9.104, 8.381, 20.755], [0.354, 9.496, 21.041], [7.349, 0.364, 22.514], [7.319, 9.667, 18.826], [5.724, 4.017, 14.495], [0.332, 9.63, 18.893], [9.1, 1.661, 22.142], [5.603, 3.135, 20.758], [0.564, 8.379, 17.24], [5.606, 5.663, 20.566], [2.483, 2.087, 17.508], [4.754, 7.394, 17.667], [9.025, 0.454, 18.315], [7.444, 1.686, 18.787], [3.856, 0.362, 22.512], [2.106, 3.132, 20.753], [0.355, 2.805, 22.565], [7.359, 3.096, 17.308], [5.602, 0.412, 20.554], [3.855, 8.056, 22.57], [7.274, 3.202, 15.247], [2.105, 8.382, 20.755], [6.892, 0.669, 16.357], [5.606, 6.91, 22.152], [5.955, 4.946, 12.706], [2.042, 0.448, 18.499], [5.603, 1.657, 22.142], [4.983, 9.712, 16.698], [2.204, 9.634, 17.037], [0.347, 0.364, 22.512], [5.752, 0.447, 18.383], [5.268, 2.301, 17.684], [9.079, 8.513, 15.089], [7.408, 6.918, 18.257], [3.839, 3.568, 15.113], [2.264, 7.201, 17.135], [7.352, 5.615, 22.53], [9.104, 6.912, 22.151], [3.852, 2.804, 22.572], [3.855, 4.248, 21.046], [2.102, 0.409, 20.56], [0.374, 4.42, 18.936], [3.855, 5.614, 22.521], [5.672, 4.713, 16.688], [8.551, 2.761, 9.904], [1.668, 6.388, 12.215], [9.092, 1.488, 12.481], [5.37, 2.338, 13.463], [10.372, 0.83, 13.433], [1.942, 4.008, 14.876], [0.738, 2.53, 15.358], [6.668, 8.343, 17.474], [3.81, 4.75, 18.806], [9.525, 9.767, 16.617], [8.231, 1.542, 15.208], [3.608, 8.427, 16.706], [3.684, 1.753, 14.121], [9.115, 4.372, 17.052]]}, "structure_after_r2SCAN": {"cell_angstrom": [10.5, 10.5, 28.0], "elements": "O O Si O O O O Si O O O Si O O O Si O Si Si O O O O O O O Si O Si Si O O O Si O O Si O Si O Si O O O O Si O O Si O Si O O O O Si O O Si O O Si Si O O Si Si O Si Si O O O Hf O Hf O Hf Hf Hf Hf Hf O O O O O Hf O O O O O O O Hf O Hf O Hf O Hf O O Hf O Hf O Hf O O O Hf O O O O Hf O O O O O Hf O Hf Hf O O O Hf O Hf O O O O Hf O Hf O O O O Li Li Al O O Li O Li O O Li Al Li O", "tags": "01110110011110011111010011011001010100000110011000001100011110110000110111122212122222121112121122212221112212111122212212121121121111112222212111111111111111", "positions_angstrom": [[8.967, 6.445, 8.469], [3.385, 8.481, 14.857], [1.133, 1.556, 14.126], [5.212, 6.028, 10.331], [9.405, 0.626, 8.355], [9.547, 6.089, 12.616], [9.335, 4.62, 10.532], [9.169, 3.607, 6.6], [5.308, 5.463, 5.641], [7.723, 1.035, 13.347], [9.042, 8.622, 12.968], [9.438, 7.551, 11.878], [0.522, 7.848, 11.249], [7.286, 8.563, 8.232], [1.901, 3.538, 7.882], [2.155, 9.279, 14.234], [8.866, 1.052, 10.764], [1.987, 4.317, 9.236], [9.705, 0.023, 9.822], [0.609, 10.464, 10.628], [4.008, 9.13, 7.721], [3.532, 4.72, 9.277], [6.119, 5.39, 8.074], [0.86, 5.498, 9.142], [2.746, 9.359, 9.944], [5.468, 10.466, 14.051], [3.455, 10.267, 8.717], [9.32, 3.25, 12.581], [1.548, 9.218, 11.086], [6.698, 5.622, 6.522], [3.082, 10.198, 5.56], [7.099, 8.788, 15.366], [2.336, 0.606, 7.893], [6.122, 10.078, 15.497], [7.866, 4.524, 6.175], [2.264, 0.424, 14.466], [9.377, 0.523, 6.728], [7.292, 7.122, 6.166], [1.704, 3.716, 6.279], [3.676, 7.601, 5.426], [1.979, 0.696, 6.298], [2.21, 9.167, 12.555], [5.533, 3.274, 10.524], [3.804, 6.419, 7.606], [4.608, 0.813, 9.24], [2.415, 3.316, 11.802], [5.812, 0.786, 11.48], [8.884, 2.026, 6.276], [8.414, 7.812, 9.143], [9.402, 3.874, 8.185], [4.685, 5.792, 8.797], [0.396, 0.261, 6.15], [1.572, 3.281, 10.376], [2.014, 2.573, 13.186], [2.661, 4.949, 5.716], [9.754, 5.168, 9.09], [0.123, 4.007, 5.918], [1.101, 4.682, 12.284], [6.15, 1.053, 13.05], [3.562, 4.511, 11.92], [8.26, 7.398, 10.717], [7.172, 8.71, 6.598], [9.988, 4.605, 12.087], [3.405, 2.0, 11.303], [8.358, 9.813, 6.23], [4.127, 9.036, 6.105], [3.829, 6.07, 6.023], [2.122, 2.226, 5.722], [5.108, 4.691, 11.359], [4.82, 1.748, 10.617], [5.762, 9.239, 5.933], [9.521, 8.972, 9.364], [9.069, 2.042, 16.802], [3.805, 3.614, 17.039], [0.26, 7.061, 18.604], [3.86, 9.618, 20.956], [0.358, 5.737, 22.436], [2.107, 1.782, 22.06], [1.923, 5.841, 18.364], [7.355, 4.374, 20.966], [5.722, 5.991, 18.321], [2.108, 7.034, 22.064], [9.098, 5.785, 20.485], [7.36, 8.182, 22.491], [9.096, 0.534, 20.473], [0.358, 8.18, 22.487], [3.899, 10.26, 18.908], [0.357, 4.371, 20.962], [0.739, 8.703, 14.812], [9.547, 7.214, 16.309], [7.328, 4.563, 18.822], [5.61, 8.504, 20.676], [1.894, 4.614, 16.748], [2.107, 5.784, 20.481], [0.261, 1.706, 18.569], [0.272, 3.169, 17.209], [7.355, 2.929, 22.489], [7.357, 9.62, 20.957], [9.104, 3.258, 20.673], [9.061, 5.97, 18.272], [9.107, 8.504, 20.673], [0.356, 9.619, 20.958], [7.352, 0.487, 22.431], [7.32, 9.777, 18.736], [5.732, 4.121, 14.456], [0.336, 9.736, 18.804], [9.103, 1.784, 22.059], [5.606, 3.258, 20.675], [0.574, 8.475, 17.17], [5.609, 5.786, 20.483], [2.499, 2.206, 17.486], [4.762, 7.493, 17.601], [9.028, 0.558, 18.234], [7.448, 1.795, 18.704], [3.859, 0.484, 22.43], [2.109, 3.255, 20.67], [0.358, 2.928, 22.482], [7.373, 3.203, 17.239], [5.605, 0.535, 20.471], [3.858, 8.179, 22.487], [7.276, 3.293, 15.175], [2.108, 8.505, 20.672], [6.907, 0.753, 16.273], [5.609, 7.033, 22.069], [6.001, 5.018, 12.652], [2.044, 0.547, 18.421], [5.605, 1.78, 22.06], [4.984, 9.805, 16.627], [2.208, 9.742, 16.941], [0.349, 0.487, 22.429], [5.75, 0.557, 18.311], [5.282, 2.4, 17.589], [9.082, 8.613, 15.032], [7.416, 7.02, 18.175], [3.852, 3.612, 15.046], [2.275, 7.31, 17.084], [7.354, 5.738, 22.447], [9.106, 7.035, 22.069], [3.854, 2.927, 22.489], [3.858, 4.371, 20.964], [2.105, 0.532, 20.477], [0.383, 4.525, 18.852], [3.857, 5.737, 22.438], [5.666, 4.83, 16.596], [8.525, 2.816, 9.989], [1.68, 6.469, 12.301], [9.129, 1.513, 12.472], [5.405, 2.435, 13.391], [10.415, 0.841, 13.393], [1.96, 4.059, 14.833], [0.777, 2.551, 15.317], [6.665, 8.447, 17.426], [3.818, 4.859, 18.724], [9.546, 9.878, 16.519], [8.234, 1.637, 15.16], [3.615, 8.525, 16.654], [3.746, 1.819, 14.13], [9.131, 4.481, 16.968]]}, "run_times": ["melt and quench of 2 cells with the learned potential PET-MAD, 64 runs (158 atoms): 1,994 to 8,509 s each on 4 vCPUs (AMD EPYC, Intel Xeon).", "r²SCAN relaxation, 126 runs (158 atoms): 89 to 1,089 s each on 16 vCPUs (AMD EPYC, Intel Xeon).", "HSE06 single point, 4 runs (158 atoms): 384 to 628 s each on 16 vCPUs (AMD EPYC, Intel Xeon)."]}